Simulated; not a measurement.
{"formula": "Zr4CoCu", "space_group": "P4/mcc", "property": "magnetic ground state among collinear orders", "method": {"name": "r²SCAN", "program": "dft", "known_error": "On metals of V to Ni other than oxides and halides in our tests, it told rightly whether a magnet has a net moment or is an antiferromagnet in 82 of 96, made strong magnets' net moments 14% too large on average, and gave moments to 13 of 22 that have no magnetic order. Its competing phases and elements may have used any of our builds. Put on one zero, their energies agreed within 0.13 meV per atom in nine of ten, but about one magnetic run in fifty ended in another state."}, "notes": ["The moments are spins alone, and a site's is that within a sphere whose radius is about 0.4 of its atom's shortest bond.", "r²SCAN puts the magnetic metals Cr, Fe and Co too low in energy beside many of their compounds, so one that has been made can seem unstable, most of all where that element is among its competing phases.", "Plain r²SCAN's moments in the antiferromagnetic metals that we tested were about right where the measured ones are large, but 1 to 2 μB too high where those are about 2 μB or less. Plain r²SCAN also gives moments, small or large, to many metals that have no magnetic order."], "structure": {"cell": {"a": 6.472, "c": 5.36}, "sites": [["Zr", "8m", 0.1564, 0.3257, 0], ["Co", "2a", 0, 0, 0.25], ["Cu", "2c", 0.5, 0.5, 0.25]], "relaxed_in": "r²SCAN", "starting_structure": "a calculated one from the Alexandria database"}, "values": {"magnetic_order": "antiferromagnetic", "kind_of_order_is_decided_in_this_method": false, "net_moment_μB_per_formula_unit": 0.0, "site_moments_μB": {"Co": [0.2, -0.2]}}, "ground_state": {"method": "r²SCAN", "program": "dft", "energy_above_hull_meV_per_atom": 29}, "notes_on_the_results": {"notes": ["The magnetic order is undecided, since the lowest states are too close to rank with confidence. The values are for one of them. Spins are opposed in half of the Co–Co pairs at 2.68 Å. The spins form (111) layers 1.7 Å apart, two up and two down. DFT often gives a metal weak moments that the real one lacks, so this one's may not be real.", "This is the lowest state found from ten collinear starts. With the full k-points, and relaxed only where that promised a gain, this state lies 0.4 meV per Co below the state without moments. Relaxing this order promised next to no gain, so its structure is the one to which the parallel start relaxed."]}}